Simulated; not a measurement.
{"formula": "Na4La2Br9", "space_group": "P-3c1", "property": "magnetic ground state among collinear orders", "method": {"name": "r²SCAN+rVV10", "program": "dft", "known_error": "On insulators without a U in our tests, it told rightly whether a magnet has a net moment or is an antiferromagnet in 124 of 135, missed measured ordered moments by 0.4 μB on average, and gave an order to 9 of 22 that really have none. Its competing phases and elements may have used any of our builds. Put on one zero, their energies agreed within 0.13 meV per atom in nine of ten, but about one magnetic run in fifty ended in another state."}, "notes": ["The moments are spins alone, and a site's is that within a sphere whose radius is about 0.4 of its atom's shortest bond."], "caution": "Some of these results are doubtful; see the notes after them.", "values": {"magnetic_order": "ferromagnetic", "kind_of_order_is_decided_in_this_method": false, "net_moment_μB_per_formula_unit": 1.0, "magnetisation_T": 0.024, "site_moments_μB": {"La": 0.23}, "list_of_orders": [{"order": "spins opposed in all of the La–La pairs at 6.16 Å and none at 7.47 Å", "energy_meV_per_magnetic_atom": -0.2}, {"order": "spins opposed in all of the La–La pairs at 6.16 Å and 2/3 at 7.47 Å", "energy_meV_per_magnetic_atom": -0.2}, {"order": "parallel spins", "energy_meV_per_magnetic_atom": 0}, {"order": "spins opposed in none of the La–La pairs at 6.16 Å and 2/3 at 7.47 Å", "energy_meV_per_magnetic_atom": 0.0}]}, "structure": {"cell": {"a": 7.467, "c": 19.702}, "sites": [["Na", "4d", "1/3", "2/3", 0.0136], ["Na", "4d", "1/3", "2/3", 0.3246], ["La", "4c", 0, 0, 0.1564], ["Br", "6f", 0.3259, 0, 0.25], ["Br", "12g", 0.0218, 0.3578, 0.9162]], "relaxed_in": "r²SCAN+rVV10", "starting_structure": "a calculated one from the Alexandria database"}, "ground_state": {"method": "r²SCAN+rVV10", "program": "dft", "energy_above_hull_meV_per_atom": 59}, "notes_on_the_results": {"notes": ["By their coarse meshes of k-points, the list's energies can be several meV off.", "The magnetic order is undecided, since the lowest states are too close to rank with confidence. One of them has opposed spins and no net moment, and the values are for another.", "No state is clearly lower than this one, of those found from 11 collinear starts. The list's distances and energies, per La, are from rougher runs with fewer k-points, on the structure relaxed from parallel spins. With the full k-points, and relaxed only where that promised a gain, the best other state lies 0.1 meV per La lower. That is so slight that parallel spins are shown by convention. The gap depends on the order: in r²SCAN+rVV10 and on the same k-points, another state, with opposed spins and no net moment, has a gap that is 0.05 eV wider. The list leaves out the state without moments, which lies at +168.", "Where a spin is spread over several atoms, as here, the gap in r²SCAN+rVV10 was typically about half of HSE06's in our tests."]}}